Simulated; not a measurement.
{"formula": "Pb4ZrTi3O12", "space_group": "I4mm", "property": "core-level shift in X-ray photoemission", "of": {"line": "O 1s", "reference": "IrO₂, in space group 136"}, "method": {"name": "r²SCAN without spin–orbit coupling, with a core electron taken out of one atom in a supercell of 80 atoms, and the valence electrons relaxed (ΔSCF). Our own script subtracts the reference crystal's result", "program": "VASP 6.6.1, with our DFT code and pydefect 0.10.1 for a charged supercell's images", "known_error": "In our tests on 16 lines of oxides with a gap, 11 shifts were 0.4 to 1.5 eV above the measured ones, by 1.1 on average, and the others, which were Ti's and those of the narrow-gap Bi₂O₂Se, were up to 0.8 below them."}, "notes": ["The hole leaves the supercell charged. The screening part includes a correction of +0.34 eV for its periodic images, with the electrons' permittivity of 5.7 to 6.0 that our DFT code gives in r²SCAN.", "Counted from the valence band's top, as the known error's measurements of such crystals are too, a shift tells as much of that top as of the atom's charge. Counted from the Fermi level, as most spectra are, the line would lie higher by up to that top's real distance from the conduction band. The top is r²SCAN's, whose error differs between kinds of state, so a small shift between two crystals with unlike tops may be the functional's.", "The sites of O are numbered as the structure lists them, and a value without a site is the mean over its atoms.", "A positive shift is a higher binding energy than the reference's. The initial-state part is from the level's depth in the ground state, and the screening part is positive where the hole is screened less well than in the reference. Satellites, vibrations and surfaces are left out.", "The level's depth is from the crystal's own cell, and the screening part from two runs of the supercell with the same settings, with the hole and without. There the hole's atom is a species of its own, and the others may have softer PAW files.", "The reference was calculated at its measured structure.", "The remaining notes are on the crystal's structure and ground state.", "The gap in r²SCAN is typically 20 to 30% too narrow, by our tests."], "values": {"binding_energy_from_the_valence_band_top_eV": 528.22, "binding_energy_shift_eV": -1.78, "initial_state_part_eV": -2.74, "screening_part_eV": 0.95, "binding_energy_from_the_valence_band_top_by_site_eV": {"O1": 527.99, "O2": 528.31, "O3": 528.22, "O4": 528.17, "O5": 528.3}, "binding_energy_shift_by_site_eV": {"O1": -2.01, "O2": -1.69, "O3": -1.78, "O4": -1.83, "O5": -1.7}, "initial_state_part_by_site_eV": {"O1": -2.93, "O2": -2.62, "O3": -2.69, "O4": -2.75, "O5": -2.73}, "screening_part_by_site_eV": {"O1": 0.92, "O2": 0.93, "O3": 0.9, "O4": 0.92, "O5": 1.03}, "counted_from": "the valence band's top", "reference_counted_from": "the Fermi level"}, "structure": {"cell": {"a": 7.869, "c": 8.669}, "sites": [["Pb", "8c", 0.241, 0.241, 0], ["Zr", "2a", 0, 0, 0.2853], ["Ti", "2a", 0, 0, 0.7703], ["Ti", "4b", 0, 0.5, 0.2744], ["O", "2a", 0, 0, 0.0594], ["O", "2a", 0, 0, 0.5675], ["O", "4b", 0, 0.5, 0.0734], ["O", "8d", 0.2482, 0, 0.8185], ["O", "8d", 0.2601, 0, 0.3261]], "relaxed_in": "r²SCAN", "starting_structure": "an ordered model of a disordered alloy, made by putting other elements into a structure from the Materials Project or the Crystallography Open Database and relaxing it with the learned potential PET-OMat"}, "ground_state": {"method": "r²SCAN", "program": "our DFT code", "energy_above_hull_meV_per_atom": 17, "magnetic_order": "none"}, "run_times": {"this_property": ["Our DFT code, r²SCAN DFPT permittivity and Born charges with their ground state (20 atoms, 4×4×4 k-mesh, further k-points of its own for the field's response): 15 s on 16 vCPUs (AMD EPYC).", "pydefect, image-charge correction: 1 s on 4 vCPUs (Intel Xeon).", "Its runs, timed or not, include those on its reference."]}}